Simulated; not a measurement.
{"material": "A free film of rock salt (Fm-3m) MgO with (210) faces, 14 layers of cations thick, at its crystal's own lattice, bare", "series": ["A free film of rock salt (Fm-3m) MgO with (210) faces, at its crystal's own lattice, bare. What changes is the thickness."], "method": "Plane-wave PAW DFT in VASP 6.6.1, with static nuclei and a 600 eV cutoff, on a neutral periodic film of Mg14O14 with 14 Å of vacuum and a dipole correction. It was cut from the crystal's r²SCAN+rVV10 structure (indexed on a cell of 4.187, 4.187 and 4.187 Å at 90.0°, 90.0° and 90.0°), with a face of 4.187 × 5.128 Å at 65.9°. Energies are on a 2×4 k-mesh that is shifted off Γ. Levels are on a 4×4 one with Γ, which can miss a band's edge, and so are HSE06's energies, as differences from r²SCAN+rVV10's. One-shot HSE06 is HSE06's energy and levels on r²SCAN+rVV10's orbitals, without self-consistency. There is no vibrational energy, substrate or electrode. The learned potential PET-MAD, with an electrostatic term of ours, relaxed 155 arrangements of a face on 1 cut between the layers of cations, with the inside held, and then 10 whole films. With its steps, r²SCAN+rVV10 relaxed 1 structure. No larger cell was searched, and no other phase unless the film fell into it. Every atom was free, with no symmetry. The other functionals' values are single points on that structure and on its crystal's. By our own marks, a film keeps its phase if at most a twentieth of its middle layers' bonds break, as few are new, and as vectors they lie within 0.35 Å of the crystal's on average. A bond that moves by over 1.2 Å counts as broken.", "known_errors": ["r²SCAN+rVV10's bare surface energies, as means over Wulff shapes, against 17 measured on oxides, nearly all by calorimetry on powders: 28% off on average (our mark is 25%), and 7 are too large in size; the changes between them are 79% off (mark 50%), and 37 of 49 go the right way. This missed our marks. The measurements disagree too: monoclinic ZrO2 has 3.45 J/m² by its heat of solution (Radha et al., 2009), and 1.93 by that of adsorbing water (Drazin and Castro, 2015).", "r²SCAN+rVV10's shifts of the outer atoms, against 18 from diffraction on TiO2, Al2O3, MgO and ZnO: 64% off on average (our mark is 40%), and 12 are too large in size; 16 of 18 have the right sign. This missed our marks.", "The crystals' ionisation energies in HSE06, one-shot or self-consistent, against 9 from photoemission on oxides and GaN: 7% off on average (our mark is 10%), and 3 are too large in size; the changes between them are 71% off (mark 50%), and 24 of 27 go the right way. This missed our marks.", "A search with twice the effort, from another seed, found a lower form, by over 0.02 J/m², in 0 of 40 bare films that keep their phase. The largest gain was 0.00 J/m², or 0% of their mean surface energy.", "The records give the forms so found, but a film with no such start may have missed as much.", "In PBEsol, Quantum ESPRESSO's energies for each area differ from VASP's by 1.1% on average, in 82 of our bare films.", "On average over the 12 of our bare MgO films that had both, one-shot HSE06 differs from self-consistent HSE06 by 0.3% in the energy for each area, +0.18 eV (+3.1%) in the ionisation energy and +0.05 eV (+1.3%) in the gap."], "thickness_at_the_crystal's_density_nm": 1.31, "r²SCAN+rVV10_phase": "Of the 48 bonds that its middle has as cut, it has broken 0, and it has made 0 new. As vectors they lie 0.02 Å from the crystal's. The coordination there is 6.0. So it keeps its phase.", "energies": {"about": "The film's energy over that of its crystal, for the area of its two faces, so it's their mean.", "surface_energy_J_per_m2": {"r²SCAN+rVV10": 2.06, "r²SCAN": 1.866, "PBEsol": 1.748, "LDA": 1.94, "one-shot HSE06": 1.739, "spread_as_percent_of_the_main_value": 16}, "the_compound's_usual_phase": "rock salt (Fm-3m)", "the_film's_energy_over_that_phase's_crystal_meV_per_cation": {"r²SCAN+rVV10": 360.0, "r²SCAN": 326.1, "PBEsol": 305.5, "LDA": 339.0, "one-shot HSE06": 303.9}}, "r²SCAN+rVV10_stress": {"about": "The film's stress beyond its crystal's, as the mean of its two faces. It's positive where a face would shrink, and x is along the cell's first axis.", "surface_stress_N_per_m": {"xx": 4.89, "yy": -1.8, "xy": 0.0}}, "levels_eV": {"the_top's_vacuum_over_the_bottom's": {"r²SCAN+rVV10": 0.0, "r²SCAN": 0.0, "PBEsol": 0.0, "LDA": 0.0}, "about_the_edges": "Against the vacuum beside each face. The film's own edges are its last filled and first empty levels, wherever in the film they lie. The crystal's edges are those of the bulk, placed by the mean potential at the middle layers' cations, so they leave out surface states and confinement.", "the_film's_own_edges": {"r²SCAN+rVV10": {"top": {"ionisation_energy": 5.6, "electron_affinity": 1.75}, "bottom": {"ionisation_energy": 5.6, "electron_affinity": 1.75}, "gap": 3.85}, "one-shot HSE06": {"top": {"ionisation_energy": 6.4, "electron_affinity": 1.65}, "bottom": {"ionisation_energy": 6.4, "electron_affinity": 1.65}, "gap": 4.75}}, "the_crystal's_edges": {"r²SCAN+rVV10": {"top": {"ionisation_energy": 5.61, "electron_affinity": -0.14}, "bottom": {"ionisation_energy": 5.6, "electron_affinity": -0.15}, "gap": 5.75}, "one-shot HSE06": {"top": {"ionisation_energy": 6.39, "electron_affinity": -0.21}, "bottom": {"ionisation_energy": 6.38, "electron_affinity": -0.22}, "gap": 6.6}}, "a_triplet's_energy_over_this_state_in_r²SCAN+rVV10": "about 4.6. "}, "r²SCAN+rVV10_structure": {"about": "Coordinations are Hoppe's effective ones, with their weighted bond lengths. An anion's charge is Bader's, with its hydrogens'. A face's anions are those down to 1.2 Å under its outer layer of cations.", "space_group_within_0.05_A": "C2/m", "its_cut_leaves_two_like_faces": true, "the_crystal": {"coordination": 6.0, "bond_A": 2.093, "bader_charge_e": 1.67, "anions": ["1 O on 6 cations at 2.09 Å, -1.67 e"]}, "layers_of_cations_from_the_top": {"coordination": [3.9, 4.9, 5.8, 6.0, 6.0, 6.0, 6.0, 6.0, 6.0, 6.0, 6.0, 5.8, 4.9, 3.9], "bond_A": [2.033, 2.044, 2.093, 2.089, 2.102, 2.087, 2.096, 2.096, 2.087, 2.102, 2.089, 2.093, 2.044, 2.033], "bader_charge_e": [1.67, 1.66, 1.67, 1.67, 1.67, 1.67, 1.67, 1.67, 1.67, 1.67, 1.67, 1.67, 1.66, 1.67]}, "spacings_between_them_A": [0.956, 0.731, 1.083, 0.908, 0.931, 0.94, 0.937, 0.94, 0.931, 0.908, 1.083, 0.731, 0.956], "their_changes_from_the_crystal's_percent": [2.1, -21.9, 15.7, -3.0, -0.6, 0.4, 0.1, 0.4, -0.6, -3.0, 15.7, -21.9, 2.1], "each_face's_anions_and_any_foreign_ones_inside": {"top": ["1 O on 4 cations at 2.06 Å, -1.66 e", "1 O on 5 cations at 2.04 Å, -1.66 e"], "bottom": ["1 O on 4 cations at 2.06 Å, -1.66 e", "1 O on 5 cations at 2.04 Å, -1.66 e"]}, "cell_A": [[4.187, 0.0, 0.0], [2.093, 4.681, 0.0], [0.0, 0.0, 26.2]], "fractional_positions": {"O": "0.8813 0.2269 0.7330; 0.1964 0.5967 0.6938; 0.4984 0.9928 0.6643; 0.7989 0.3918 0.6240; 0.0970 0.7954 0.5894; 0.3986 0.1922 0.5538; 0.6982 0.5931 0.5178; 0.9981 0.9932 0.4822; 0.2977 0.3940 0.4462; 0.5993 0.7908 0.4106; 0.8975 0.1944 0.3760; 0.1980 0.5935 0.3357; 0.4999 0.9895 0.3062; 0.8150 0.3593 0.2670", "Mg": "0.3771 0.2354 0.7297; 0.7011 0.5873 0.6932; 0.9980 0.9935 0.6653; 0.2969 0.3958 0.6240; 0.5976 0.7943 0.5893; 0.8990 0.1916 0.5538; 0.1977 0.5940 0.5179; 0.4986 0.9923 0.4821; 0.7974 0.3947 0.4462; 0.0988 0.7919 0.4107; 0.3995 0.1905 0.3760; 0.6983 0.5927 0.3347; 0.9952 0.9990 0.3068; 0.3193 0.3509 0.2703"}}, "run_times": ["a crystal's r²SCAN+rVV10 relaxation in VASP, with steps from PET-MAD (2 atoms): 89 s on 8 vCPUs (AMD EPYC).", "a search of the faces with the learned potential PET-MAD, 2 runs (28 atoms): 105 to 109 s each on 16 vCPUs (AMD EPYC).", "a film's r²SCAN+rVV10 relaxation in VASP, with steps from PET-MAD (28 atoms): 315 s on 16 vCPUs (AMD EPYC).", "a film's single points in VASP, in r²SCAN+rVV10, r²SCAN, PBEsol and the LDA, with Bader's charges by critic2 (28 atoms): 270 s on 16 vCPUs (AMD EPYC).", "a film's r²SCAN+rVV10 single point in VASP, as a triplet (28 atoms): 796 s on 16 vCPUs (AMD EPYC).", "a film's one-shot HSE06 single point in VASP, after one in r²SCAN+rVV10 (28 atoms): 233 s on 16 vCPUs (AMD EPYC).", "a crystal's single points in VASP, in r²SCAN+rVV10, r²SCAN, PBEsol and the LDA, with Bader's charges by critic2, 2 runs (2 atoms): 107 to 153 s each on 8 vCPUs (AMD EPYC).", "a crystal's one-shot HSE06 single point in VASP, after one in r²SCAN+rVV10, 2 runs (2 atoms): 71 to 108 s each on 8 vCPUs (AMD EPYC)."]}